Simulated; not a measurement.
{"material": "amorphous SiO₂/largely crystalline HfO₂ with an oxide layer of 75% Nb and 25% Te", "family": "dipole layers between amorphous silica and largely crystalline hafnia", "design": {"dopant": "Te", "codopant": "Nb", "share": 75}, "added_cations_1e14_per_cm2": {"Nb": 5.44, "Te": 1.81}, "method": "Learned potentials made this structure. NEP89 quenched the two films, and PET-MAD relaxed them, and then, with every mass set to 25 u, melted the middle of the stack at 5000 K, held it at 3200 K for 4.5 ps, cooled it to 1400 K in 9 ps and then to 100 K, and relaxed it. r²SCAN at 500 eV (PAW, Γ point, dipole correction) then relaxed it for up to 12 steps, towards 0.12 eV/Å. Atoms tagged 0 stayed where the potentials put them, and those tagged 2 moved as one body. The undoped stacks' and crystalline oxides' values were calculated beforehand in the DFT code, with the same PAW files. A threshold shift is the vacuum step of a blank, which is the same stack with a layer of HfO₂, less this stack's.", "check_against_measurements": "This method missed its check: for six elements, differences between mean shifts were 0.32 V off, where 0.25 was allowed and predicting no change gives 0.44. That supports a large change's direction, and not its size. The other quantities are unchecked. No measured shift was compared for Nb. No measured shift was compared for Te.", "limits": "There is no silicon channel, gate metal or fixed charge, and the layer was put at the interface by hand. The potentials have no explicit long-range electrostatics. PET-MAD's energies favour large dipoles more than r²SCAN's do, so it probably exaggerates differences between layers. The slab's free faces can set its gap. The melt's height is fixed by an assumed volume for each oxide, which the added thickness mostly repeats.", "note": "This is one small glass. Its step scatters from glass to glass by 0.6 to 1.2 V, depending on the layer, so only the mean of many is a prediction. A state's shares are as the DFT code divides it among the atoms, and another division would give other shares.", "zero_of_the_shifts": "The blank only adds HfO₂ to HfO₂, which should shift nothing, yet its vacuum step lies 0.26 ± 0.05 V from that of the stack with no layer, for an unknown cause. So the zero of these shifts is unsure by about that much, and those from the blank were mostly more negative than the measured ones.", "threshold_shift_of_all_cells_V": {"mean": -0.487, "standard_error": 0.064, "cells": 126, "mean_from_the_stack_with_no_layer": -0.21}, "r2SCAN": {"vacuum_step_hafnia_less_silica_eV": -0.591, "slab_gap_eV": 3.267, "highest_filled_state_shares": {"O": 0.95, "Si": 0.0, "Hf": 0.05, "Nb": 0.0, "Te": 0.0}, "lowest_empty_state_shares": {"O": 0.32, "Si": 0.0, "Hf": 0.04, "Nb": 0.64, "Te": 0.0}, "threshold_shift_V": -1.233, "largest_force_left_eV_per_angstrom": 0.114, "dopants": {"Nb": {"effective_coordination_number": 5.08, "oxygen_bond_angstrom": 1.949, "share_of_its_oxygens_on_Si": 0.04, "share_of_its_oxygens_on_Hf": 0.73}, "Te": {"effective_coordination_number": 2.94, "oxygen_bond_angstrom": 1.875, "share_of_its_oxygens_on_Si": 0.17, "share_of_its_oxygens_on_Hf": 0.83}}, "Si_O_Si_bridges": 47, "oxygens_on_one_Si": 2, "O_O_bonds": 0}, "structure_from_the_learned_potentials": {"cell_angstrom": [10.5, 10.5, 30.0], "elements": "O Si O O O O O O Si Si O O O Si O O O Si O O Si O O O Si Si O Si Si Si Si O O O O O O Si Si O Si O Si O O O O O Si Si O O O Si O O O Si O O Si O Si O O Si Si O O O O O Hf O O O Hf O O O O O O O O O Hf O Hf O O O O O O O Hf O O O O O Hf O Hf O O O Hf O Hf Hf Hf O O O Hf O Hf Hf O O O Hf Hf O Hf O Hf O O Hf O O O Hf O Hf Hf Hf O Hf O O O O O O O O O O Nb O Nb O O Nb Nb Te O O O Nb O Te O Nb O O O", "tags": "110000110001111101010001101100011000100010010101110001001001010101101000212111222211222212122122111221111212222212121111211221222122111112122111111111111111111111111111111", "positions_angstrom": [[10.25, 4.143, 12.131], [0.718, 1.238, 9.338], [7.84, 9.416, 5.783], [8.157, 5.403, 7.572], [1.144, 0.239, 6.03], [3.814, 4.537, 5.77], [6.395, 8.887, 10.516], [6.466, 0.993, 9.935], [5.002, 1.686, 6.305], [2.759, 5.348, 6.733], [5.724, 2.92, 5.56], [3.913, 1.652, 11.697], [4.215, 10.126, 10.014], [3.186, 0.339, 11.047], [7.576, 4.991, 11.763], [5.936, 6.909, 12.291], [7.448, 3.324, 9.081], [9.197, 5.242, 11.489], [1.737, 1.59, 8.152], [2.59, 10.12, 12.407], [8.158, 5.497, 5.945], [0.932, 2.723, 5.832], [3.029, 6.828, 6.152], [9.307, 5.093, 9.874], [9.544, 8.352, 11.885], [9.995, 9.21, 8.835], [9.746, 8.635, 10.306], [0.825, 3.007, 11.641], [6.322, 9.556, 6.349], [4.019, 7.942, 6.767], [8.679, 4.283, 8.623], [5.502, 5.758, 10.044], [9.695, 6.717, 12.016], [1.177, 5.092, 6.632], [6.14, 9.698, 7.967], [0.122, 8.522, 5.787], [1.335, 0.135, 14.656], [4.744, 5.787, 8.629], [5.435, 4.437, 6.014], [9.903, 0.354, 8.885], [6.006, 5.45, 11.572], [5.652, 0.36, 5.689], [0.051, 3.935, 6.41], [4.916, 4.338, 12.145], [9.838, 3.474, 7.804], [4.838, 3.185, 9.922], [8.956, 8.503, 7.823], [1.75, 0.444, 10.305], [1.124, 0.101, 13.058], [6.094, 2.41, 9.208], [4.578, 7.365, 8.204], [5.369, 8.294, 5.935], [9.338, 4.465, 5.456], [6.471, 8.435, 12.079], [8.583, 6.984, 5.545], [2.973, 9.179, 6.676], [0.253, 2.524, 10.194], [1.333, 9.26, 6.634], [5.412, 1.902, 7.851], [2.369, 3.623, 11.437], [9.041, 8.372, 6.201], [1.965, 9.503, 17.244], [1.845, 1.586, 6.532], [8.043, 8.642, 12.46], [5.596, 4.886, 7.576], [3.983, 3.238, 11.325], [5.803, 10.041, 9.544], [3.397, 1.702, 6.123], [0.039, 9.418, 12.656], [3.217, 5.222, 8.316], [0.969, 8.95, 8.19], [6.674, 5.241, 5.315], [6.523, 7.722, 24.258], [8.02, 2.413, 17.398], [10.479, 5.983, 24.632], [9.325, 5.608, 20.86], [8.202, 9.566, 19.422], [9.391, 2.542, 21.056], [2.421, 9.479, 24.679], [5.226, 9.471, 24.628], [2.739, 4.224, 22.855], [0.02, 4.235, 22.668], [1.346, 9.545, 20.555], [6.988, 7.757, 18.811], [2.422, 5.974, 24.673], [7.995, 0.725, 22.867], [6.521, 0.722, 24.255], [7.667, 9.476, 24.685], [0.358, 4.162, 20.531], [0.026, 0.726, 22.672], [6.814, 10.132, 16.227], [10.471, 2.487, 24.622], [2.745, 0.724, 22.864], [2.978, 1.77, 16.887], [5.276, 7.716, 22.67], [7.998, 7.729, 22.874], [2.888, 2.527, 19.336], [9.789, 3.554, 18.773], [4.179, 4.183, 19.045], [5.269, 4.221, 22.662], [2.415, 2.478, 24.674], [4.218, 0.908, 18.971], [5.511, 0.671, 20.582], [0.036, 7.634, 15.866], [5.287, 0.536, 17.061], [0.028, 7.74, 22.679], [6.717, 6.038, 20.683], [7.992, 4.23, 22.862], [3.86, 5.973, 23.145], [7.662, 2.476, 24.673], [9.11, 5.979, 23.158], [1.272, 4.228, 24.252], [2.892, 9.678, 19.094], [5.275, 0.718, 22.667], [4.75, 7.693, 15.334], [5.224, 5.967, 24.624], [5.413, 7.658, 20.471], [9.346, 0.779, 19.166], [0.71, 7.607, 20.614], [5.667, 7.485, 17.1], [5.22, 2.474, 24.621], [4.686, 6.724, 18.748], [4.658, 9.196, 17.884], [1.277, 7.729, 24.262], [1.272, 0.728, 24.256], [9.001, 5.763, 17.726], [3.861, 9.475, 23.15], [7.667, 5.972, 24.683], [9.105, 2.479, 23.148], [9.303, 9.772, 21.119], [10.477, 9.487, 24.643], [3.856, 2.475, 23.144], [4.103, 2.466, 21.007], [4.191, 5.94, 21.036], [1.59, 5.782, 20.927], [8.098, 2.359, 19.414], [6.772, 0.664, 18.897], [6.517, 4.223, 24.25], [0.246, 0.767, 20.578], [9.114, 9.479, 23.162], [2.746, 7.727, 22.867], [5.526, 4.289, 20.543], [1.603, 0.908, 18.854], [6.606, 9.394, 20.745], [6.597, 2.482, 20.775], [0.026, 1.811, 16.473], [1.467, 2.468, 20.831], [7.456, 7.552, 16.047], [5.526, 2.524, 16.569], [9.081, 9.338, 17.547], [0.813, 1.663, 12.6], [4.213, 10.493, 15.337], [9.632, 3.412, 16.848], [9.308, 7.802, 19.731], [2.865, 5.87, 19.076], [0.376, 4.641, 16.064], [2.632, 7.732, 19.664], [1.605, 0.672, 16.535], [6.664, 3.928, 16.875], [4.006, 8.986, 14.255], [2.508, 6.212, 17.201], [0.691, 6.57, 18.818], [7.011, 4.254, 18.88], [0.561, 6.328, 16.934], [5.767, 5.506, 16.652], [8.441, 9.113, 15.836], [5.542, 9.356, 13.062], [8.257, 6.259, 19.358], [8.163, 4.085, 15.7], [1.752, 4.18, 18.934], [4.12, 9.526, 20.894]]}, "structure_after_r2SCAN": {"cell_angstrom": [10.5, 10.5, 30.0], "elements": "O Si O O O O O O Si Si O O O Si O O O Si O O Si O O O Si Si O Si Si Si Si O O O O O O Si Si O Si O Si O O O O O Si Si O O O Si O O O Si O O Si O Si O O Si Si O O O O O Hf O O O Hf O O O O O O O O O Hf O Hf O O O O O O O Hf O O O O O Hf O Hf O O O Hf O Hf Hf Hf O O O Hf O Hf Hf O O O Hf Hf O Hf O Hf O O Hf O O O Hf O Hf Hf Hf O Hf O O O O O O O O O O Nb O Nb O O Nb Nb Te O O O Nb O Te O Nb O O O", "tags": "110000110001111101010001101100011000100010010101110001001001010101101000212111222211222212122122111221111212222212121111211221222122111112122111111111111111111111111111111", "positions_angstrom": [[10.273, 4.043, 12.154], [0.741, 1.206, 9.347], [7.84, 9.416, 5.783], [8.157, 5.403, 7.572], [1.144, 0.239, 6.03], [3.814, 4.537, 5.77], [6.45, 8.852, 10.494], [6.509, 0.968, 9.922], [5.002, 1.686, 6.305], [2.759, 5.348, 6.733], [5.724, 2.92, 5.56], [3.942, 1.554, 11.697], [4.256, 10.08, 9.954], [3.229, 0.25, 11.008], [7.61, 4.891, 11.746], [5.998, 6.828, 12.244], [7.448, 3.324, 9.081], [9.234, 5.15, 11.5], [1.737, 1.59, 8.152], [2.669, 9.921, 12.299], [8.158, 5.497, 5.945], [0.932, 2.723, 5.832], [3.029, 6.828, 6.152], [9.339, 5.044, 9.881], [9.586, 8.267, 11.858], [9.995, 9.21, 8.835], [9.761, 8.588, 10.285], [0.864, 2.901, 11.692], [6.322, 9.556, 6.349], [4.019, 7.942, 6.767], [8.679, 4.283, 8.623], [5.497, 5.694, 10.041], [9.738, 6.634, 11.995], [1.177, 5.092, 6.632], [6.14, 9.698, 7.967], [0.122, 8.522, 5.787], [1.607, -0.141, 14.562], [4.744, 5.787, 8.629], [5.435, 4.437, 6.014], [9.903, 0.354, 8.885], [6.041, 5.36, 11.558], [5.652, 0.36, 5.689], [0.051, 3.935, 6.41], [4.957, 4.252, 12.152], [9.838, 3.474, 7.804], [4.843, 3.117, 9.939], [8.956, 8.503, 7.823], [1.79, 0.385, 10.268], [1.247, -0.066, 13.007], [6.109, 2.384, 9.21], [4.578, 7.365, 8.204], [5.369, 8.294, 5.935], [9.338, 4.465, 5.456], [6.519, 8.357, 12.045], [8.583, 6.984, 5.545], [2.973, 9.179, 6.676], [0.287, 2.466, 10.232], [1.333, 9.26, 6.634], [5.412, 1.902, 7.851], [2.4, 3.531, 11.486], [9.041, 8.372, 6.201], [2.495, 9.027, 16.925], [1.845, 1.586, 6.532], [8.088, 8.559, 12.433], [5.596, 4.886, 7.576], [4.008, 3.148, 11.354], [5.846, 10.015, 9.544], [3.397, 1.702, 6.123], [0.101, 9.301, 12.626], [3.217, 5.222, 8.316], [0.969, 8.95, 8.19], [6.674, 5.241, 5.315], [6.889, 7.05, 24.031], [8.328, 1.814, 17.176], [10.846, 5.312, 24.404], [9.595, 4.837, 20.631], [8.587, 8.802, 19.23], [9.762, 1.824, 20.842], [2.787, 8.808, 24.452], [5.592, 8.799, 24.401], [3.106, 3.552, 22.628], [0.386, 3.564, 22.441], [1.782, 8.905, 20.265], [7.393, 7.029, 18.522], [2.788, 5.302, 24.446], [8.362, 0.054, 22.64], [6.888, 0.051, 24.028], [8.034, 8.804, 24.458], [0.712, 3.496, 20.336], [0.393, 0.055, 22.444], [7.26, 9.359, 15.989], [10.838, 1.815, 24.395], [3.112, 0.053, 22.636], [3.091, 1.613, 16.834], [5.643, 7.045, 22.443], [8.364, 7.058, 22.647], [3.229, 1.923, 19.052], [10.132, 2.859, 18.614], [4.539, 3.517, 18.798], [5.635, 3.55, 22.435], [2.782, 1.807, 24.446], [4.56, 0.257, 18.691], [5.847, 0.029, 20.363], [0.449, 6.951, 15.566], [5.882, -0.167, 16.975], [0.394, 7.069, 22.452], [7.031, 5.412, 20.469], [8.358, 3.559, 22.635], [4.226, 5.302, 22.918], [8.029, 1.804, 24.446], [9.476, 5.308, 22.931], [1.638, 3.556, 24.024], [3.288, 9.024, 18.789], [5.641, 0.046, 22.44], [5.083, 7.35, 15.143], [5.591, 5.295, 24.396], [5.618, 7.051, 20.182], [9.69, 0.053, 18.958], [1.079, 7.032, 20.405], [6.053, 6.777, 16.816], [5.587, 1.803, 24.394], [5.153, 5.929, 18.455], [5.159, 8.482, 17.788], [1.644, 7.058, 24.034], [1.639, 0.056, 24.029], [9.622, 5.067, 17.579], [4.228, 8.803, 22.923], [8.034, 5.301, 24.456], [9.472, 1.808, 22.921], [9.752, 9.028, 20.887], [10.844, 8.816, 24.415], [4.222, 1.804, 22.917], [4.472, 1.783, 20.755], [4.527, 5.231, 20.8], [1.878, 5.204, 20.646], [8.495, 1.65, 19.172], [7.158, -0.037, 18.68], [6.884, 3.552, 24.023], [0.62, 0.106, 20.353], [9.48, 8.808, 22.935], [3.113, 7.055, 22.64], [5.876, 3.658, 20.316], [1.922, 0.27, 18.614], [6.957, 8.695, 20.474], [6.964, 1.851, 20.475], [0.284, 1.278, 16.376], [1.831, 1.821, 20.581], [7.872, 6.784, 15.809], [5.838, 1.815, 16.42], [9.476, 8.552, 17.354], [0.894, 1.518, 12.608], [4.503, 10.123, 15.392], [9.938, 2.944, 16.676], [9.643, 7.031, 19.596], [3.27, 5.249, 18.821], [0.796, 3.992, 15.859], [3.341, 7.099, 19.54], [1.942, 0.305, 16.461], [6.915, 3.278, 16.658], [4.15, 8.685, 14.286], [2.948, 5.5, 16.954], [1.255, 6.375, 18.489], [7.358, 3.722, 18.596], [0.97, 5.716, 16.718], [6.015, 4.819, 16.248], [8.886, 8.329, 15.632], [5.545, 9.224, 13.016], [8.55, 5.52, 19.168], [8.457, 3.564, 15.547], [2.068, 3.628, 18.735], [4.491, 8.95, 20.697]]}, "run_times": ["melt and quench of 2 cells with the learned potential PET-MAD, 64 runs (171 atoms): 3,088 to 7,959 s each on 4 vCPUs (AMD EPYC, Intel Xeon).", "r²SCAN relaxation, 128 runs (171 atoms): 127 to 1,144 s each on 16 vCPUs (AMD EPYC, Intel Xeon).", "HSE06 single point, 4 runs (171 atoms): 452 to 833 s each on 16 vCPUs (AMD EPYC, Intel Xeon)."]}